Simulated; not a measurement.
{"formula": "LiTlThSe3", "space_group": "Cmcm", "property": "electric field gradients and quadrupole couplings", "method": {"name": "r²SCAN+rVV10", "program": "dft", "known_error": "In our tests on 74 crystals, 83 quadrupole couplings of various elements lay typically 10% from the measured ones, and within 25% four times in five, though small ones can be far off."}, "notes": ["The gradients are for atoms at rest. Vzz is the tensor's principal value of largest size. A coupling is the size of eQVzz/h, for the isotope's tabulated quadrupole moment Q (Stone, IAEA, INDC(NDS)-0833, 2021). A site's number counts its element's sites in the structure's order.", "Spin–orbit coupling is left out, which can move the gradients at and beside Tl and Th. In our tests it moved some heavy elements' by next to nothing, and Bi's in Bi₂Se₃ by over half.", "We haven't compared a gradient at Tl and Th with measurement, so the known error doesn't cover it.", "The remaining notes are on the crystal's structure and ground state.", "The gap in r²SCAN+rVV10 is typically 20 to 30% too narrow, by our tests."], "values": {"sites": {"Li": {"Vzz_1e21_V_per_m2": -0.065, "asymmetry": 0.4, "Vzz_axis": "along c", "isotope": "7Li", "quadrupole_coupling_size_MHz": 0.063, "highest_NQR_line_MHz": 0.032}, "Tl": {"Vzz_1e21_V_per_m2": 4.52, "asymmetry": 0.04}, "Th": {"Vzz_1e21_V_per_m2": -14.6, "asymmetry": 0.8, "isotope": "229Th", "quadrupole_coupling_size_MHz": 1095, "highest_NQR_line_MHz": 299}, "Se1": {"Vzz_1e21_V_per_m2": -3.73, "asymmetry": 0.12}, "Se2": {"Vzz_1e21_V_per_m2": 4.29, "asymmetry": 0.15}}}, "structure": {"cell": {"a": 4.308, "b": 13.811, "c": 11.199}, "sites": [["Li", "4c", 0, 0.4577, 0.25], ["Tl", "4c", 0, 0.7406, 0.25], ["Th", "4a", 0, 0, 0], ["Se", "4c", 0, 0.0604, 0.25], ["Se", "8f", 0, 0.3661, 0.0555]], "relaxed_in": "r²SCAN+rVV10", "starting_structure": "a calculated one from the Open Quantum Materials Database"}, "ground_state": {"method": "r²SCAN+rVV10", "program": "dft", "energy_above_hull_meV_per_atom": 21, "magnetic_order": "none"}, "run_times": {"this_property": ["r²SCAN+rVV10 single point with electric field gradients (12 atoms, 108 k-points): 41 s on 4 vCPUs (Intel Xeon)."]}}